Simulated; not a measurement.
{"formula": "Eu2FeSbO7", "space_group": "Imma", "property": "Bader charges", "method": {"name": "r²SCAN+U (U = 2.5 eV on Fe), with Bader's analysis of the density", "program": "our DFT code", "known_error": "In our tests on over 100 crystals, our DFT code's and VASP's mean charges of an element differed by 0.01 e in the median, and by about 0.3 e at most, in perchlorates, where our DFT code's match a calculation with all the electrons."}, "notes": ["Sites are numbered by element in the order of the structure's list, and are given only where an element's atoms differ by 0.05 e or more.", "A Bader charge is not an oxidation state: in a salt it's usually smaller, and in an alloy it also counts how the atoms share the space.", "Our own script averages the atoms' charges, and gives any maximum of the density on a bond between two like atoms of a non-metal or metalloid to those atoms.", "The values leave out spin–orbit coupling.", "The remaining notes are on the crystal's structure and ground state.", "r²SCAN puts Eu's filled 4f levels too high, which narrows the gap of a compound of divalent Eu or closes it, and its volume can be 5% too small. It also binds trivalent Eu too weakly, by about 0.6 eV for each Eu atom beyond its usual error, in our test against measurement.", "Beside the open 4f shell of trivalent Ce, Eu or Yb, the gap in r²SCAN+U usually opens at the 4f levels, and was 4 to 8 times too narrow in our tests on five oxides.", "r²SCAN+U can choose the wrong magnetic order, or give one to a crystal that really has none."], "caution": "Some of these results are doubtful; see the notes after them.", "values": {"mean_charges_e": null}, "structure": {"cell": {"a": 7.268, "b": 7.387, "c": 10.327}, "sites": [["Eu", "4a", 0, 0, 0], ["Eu", "4c", 0.25, 0.25, 0.25], ["Fe", "4d", 0.25, 0.25, 0.75], ["Sb", "4b", 0, 0, 0.5], ["O", "4e", 0, 0.25, 0.1271], ["O", "4e", 0, 0.25, 0.4242], ["O", "4e", 0, 0.25, 0.8349], ["O", "16j", 0.2007, 0.0395, 0.6252]], "relaxed_in": "r²SCAN+U (U = 2.5 eV on Fe)", "starting_structure": "a calculated one from the Materials Project"}, "ground_state": {"method": "r²SCAN+U", "program": "our DFT code", "energy_above_hull_meV_per_atom": 0, "magnetic_order": "ferrimagnetic"}, "notes_on_the_results": {"notes": ["A run for this analysis departs from the ground state's: the energy differs by over 25 meV per atom and a moment differs by 7.87 μB. So one of the two isn't converged, or they are in different states. For that reason its figures, which follow, don't count as the crystal's values.", "Bader charges, in e, as each element's mean: Eu +2.09, Fe +1.83, Sb +3.07 and O −1.30.", "Where an element's atoms differ, their charges by site are: Fe +1.70 to +1.96, O1 −1.32, O2 −1.34, O3 −1.23 and O4 −1.30.", "The atoms' regions have mean volumes, in Å³, of: Eu 14.9, Fe 8.2, Sb 9.0 and O 13.1.", "The remaining notes are on the crystal's structure and ground state.", "Its Eu has a moment of about 6 μB, which marks it as trivalent, or nearly so. The real trivalent ion has no moment in its ground state, since its orbital moment, which is left out here, cancels its spin. r²SCAN+U also puts its one empty majority-spin 4f level at or just above the Fermi level, which closes any real gap or makes it far too narrow.", "In its magnetic order, a distortion shifts atoms by up to 0.01 Å, which is averaged out in the structure that is given."]}, "run_times": {"this_property": ["Our DFT code, r²SCAN+U single point with Bader charges, with its SCF unconverged (22 atoms, 384 k-points, spin-polarised): 17 min on 16 vCPUs (Intel Xeon).", "Our DFT code, r²SCAN+U single point with Bader charges (22 atoms, 384 k-points, spin-polarised): 25 min on 32 vCPUs (Intel Xeon).", "Together these used 18 vCPU-hours."]}}